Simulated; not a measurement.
{"formula": "C38H12F10N4", "space_group": "P-1", "property": "Bader charges", "method": {"name": "r²SCAN+rVV10, with Bader's analysis of the density", "program": "our DFT code", "known_error": "In our tests on over 100 crystals, our DFT code's and VASP's mean charges of an element differed by 0.01 e in the median, and by about 0.3 e at most, in perchlorates, where our DFT code's match a calculation with all the electrons."}, "notes": ["Sites are numbered by element in the order of the structure's list, and are given only where an element's atoms differ by 0.05 e or more.", "A Bader charge is not an oxidation state: in a salt it's usually smaller, and in an alloy it also counts how the atoms share the space.", "Our own script averages the atoms' charges, and gives any maximum of the density on a bond between two like atoms of a non-metal or metalloid to those atoms."], "caution": "The crystal's structure or ground state is in some doubt; see the notes after the results.", "values": {"mean_charges_e": {"C": 0.29, "H": 0.07, "N": -1.29, "F": -0.67}, "charges_of_unlike_sites_e": {"C1": -0.02, "C2": 0.6, "C3": 0.63, "C4": -0.04, "C5": -0.01, "C6": 0.63, "C7": -0.03, "C8": -0.02, "C9": 0.43, "C10": 0.09, "C11": 0.64, "C12": 0.03, "C13": 0.04, "C14": 0.62, "C15": 1.09, "C16": 0.02, "C17": 0.0, "C18": 0.36, "C19": 0.43, "H1": 0.04, "H2": 0.04, "H3": 0.05, "H4": 0.06, "H5": 0.09, "H6": 0.16, "N1": -1.23, "N2": -1.34}, "mean_basin_volumes_Å3": {"C": 9.2, "H": 6.4, "N": 12.8, "F": 16.1}}, "structure": {"cell": {"a": 6.646, "b": 8.174, "c": 13.058, "alpha": 81.39, "beta": 75.68, "gamma": 84.1}, "sites": [["C", "2i", -0.0026, 0.2204, 0.1872], ["C", "2i", 0.0087, 0.655, 0.3325], ["C", "2i", 0.0119, 0.7642, 0.4921], ["C", "2i", 0.0341, 0.3105, 0.0857], ["C", "2i", 0.0661, 0.0541, 0.2029], ["C", "2i", 0.0911, 0.3147, 0.5649], ["C", "2i", 0.1381, 0.236, 0.9964], ["C", "2i", 0.1748, 0.9781, 0.1149], ["C", "2i", 0.2071, 0.0702, 0.0119], ["C", "2i", 0.2098, 0.7008, 0.285], ["C", "2i", 0.2146, 0.8077, 0.4479], ["C", "2i", 0.2746, 0.8147, 0.0975], ["C", "2i", 0.3029, 0.6814, 0.171], ["C", "2i", 0.3116, 0.7747, 0.3453], ["C", "2i", 0.3495, 0.8286, 0.9822], ["C", "2i", 0.4046, 0.525, 0.1513], ["C", "2i", 0.4246, 0.3949, 0.2342], ["C", "2i", 0.4873, 0.7421, 0.8108], ["C", "2i", 0.4906, 0.4609, 0.0526], ["H", "2i", 0.0212, 0.56, 0.9225], ["H", "2i", 0.0324, -0.011, 0.2829], ["H", "2i", 0.0863, 0.7189, 0.7451], ["H", "2i", 0.167, 0.3029, 0.9164], ["H", "2i", 0.3763, 0.4028, 0.3184], ["H", "2i", 0.4464, 0.8658, 0.7775], ["N", "2i", 0.3129, 0.9757, 0.933], ["N", "2i", 0.4464, 0.705, 0.9204], ["F", "2i", 0.0843, 0.2019, 0.4105], ["F", "2i", 0.0957, 0.4167, 0.7219], ["F", "2i", 0.2841, 0.3598, 0.5209], ["F", "2i", 0.3115, 0.8837, 0.5034], ["F", "2i", 0.504, 0.8216, 0.3036]], "relaxed_in": "r²SCAN+rVV10", "starting_structure": "a measured one from the Crystallography Open Database"}, "ground_state": {"method": "r²SCAN+rVV10", "program": "our DFT code", "energy_above_hull_meV_per_atom": 354, "magnetic_order": "none"}, "notes_on_the_results": {"notes": ["The basins leave out 6% of the cell, where the density is under 0.001 electrons per bohr³.", "The remaining notes are on the crystal's structure and ground state.", "Its volume ends 5% smaller than in the measured structure from which it began. The calculation leaves out thermal and zero-point expansion.", "In our tests on crystals of molecules, so narrow a gap in r²SCAN+rVV10 was typically 25 to 40% narrower than HSE06's, which may itself be too narrow."]}, "run_times": {"this_property": ["Our DFT code, r²SCAN+rVV10 single point with Bader charges (64 atoms, 72 k-points): 70 s on 16 vCPUs (Intel Xeon)."]}}